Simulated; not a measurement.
{"fragment": "HN(CH3)2", "formula": "C2H7N", "face": "NiSi(010)", "about": "Part of a network of reactions for the thermal atomic layer deposition of NiSi on itself. The slab was cut from the crystal at rev-vdW-DF2's lattice (a = 5.156, b = 3.364, c = 5.600 Å), and is 6.7 Å thick, with its lowest 40% of atoms held and Ni and Si outermost. In rev-vdW-DF2 its surface energy is 16% above that of the lowest face that was tried, (111), at chemical potentials midway between those of the film's equilibria with its two neighbouring solids. In rev-vdW-DF2's tests of this slab with Cl, CO and an adatom, a finer k-mesh than the energies' moved an energy of adsorption by up to 0.01 eV (0.9%), a wider cell (where the site was the same) by 0.05 eV (3.9%), and more held layers by 0.03 eV (2.3%), where the percentages are of those energies' mean size. Large adsorbates in the wide cell also shift the top atoms sideways, by up to 0.5 Å, which those tests don't cover. ", "method": "Plane-wave PAW DFT. rev-vdW-DF2 made the structures and vibrations, from starts that learned potentials proposed, and r²SCAN+rVV10, optB88-vdW and RPBE are single points on those structures. optB88-vdW is close kin to rev-vdW-DF2, so their agreement shows little, and RPBE has no dispersion, so it binds large fragments too weakly. A star marks what is adsorbed. Each fragment is alone in its cell on a clean face, where a film that grows is crowded and rough. Energies are electronic, with no zero-point energy unless they say so. The slab is Ni40Si40, with its lowest 32 atoms held, in a cell of 1.16 nm² by 25 Å, with a dipole correction. Its k-mesh is 2×2 shifted for structures and 3×3 shifted for energies, which are extrapolated from a Gaussian smearing of 0.2 eV. Each energy had a search for lower electronic states. rev-vdW-DF2's also tested for a magnet, and the other methods have spin only where it found one. Free molecules and solids were relaxed in rev-vdW-DF2 too, in cells and meshes of their own, and each method has one cutoff for them and the slab. Atoms count as bonded within 1.22 times the sum of their covalent radii plus 0.1 Å, and hollows of different stacking aren't told apart. Wavenumbers are with the slab held still, so by the reduced mass the stretch of a bond to one of its atoms is too low, by up to about half where that atom is much the lighter.", "search": "The learned potential PET-MAD relaxed 112 starts, which were made by docking it at random sites. It then tried 64 changes to the lowest. Another learned potential relaxed 144 more starts. DFT relaxed 4 of the proposed structures.", "known_errors": ["Against 9 binding energies of H, O and small molecules on Ru, Rh and Ir, derived from measurements, the mean absolute error was 0.33 eV (29% of the mean size) in rev-vdW-DF2, 0.49 (43%) in r²SCAN+rVV10, 0.33 (29%) in optB88-vdW and 0.29 (25%) in RPBE. In rev-vdW-DF2, all of them were too strong. RPBE's error is mostly that of NH₃ and two alkanes, which it binds too weakly or not at all. In rev-vdW-DF2, 7 differences between them of over 0.2 eV (0.61 on average) were 25% off, and 100% had the right sign. So rev-vdW-DF2 missed our pass mark (0.2 eV and 25%, with differences under 50% off and 85% right in sign). Trends between faces are barely tested. No measured case had a halogen, a precursor or a large ligand, or was on Mo or a compound.", "A random 75 early fragments were searched again, about three times as hard and from another seed. In rev-vdW-DF2 that found a state over 0.1 eV lower (3% of a mean formation energy) in 6 of them, by at most 0.8 eV. The larger ones among them had had about 50 to 65 starts on PET-MAD, where later ones have 112."], "adsorption_energy_eV": {"reaction": "HN(CH3)2(g) → HN(CH3)2*", "rev-vdW-DF2": -1.45, "r²SCAN+rVV10": -1.68, "optB88-vdW": -1.45, "RPBE": -0.55, "range": "1.13 eV, 88% of their mean size (0.23 eV without RPBE)", "signs": "agree"}, "formation_energy_eV": {"reaction": "2 CH4(g) + NH3(g) → HN(CH3)2* + 2 H2(g)", "rev-vdW-DF2": 0.44, "r²SCAN+rVV10": 0.44, "optB88-vdW": 0.43, "RPBE": 1.64, "range": "1.21 eV, 164% of their mean size (0.01 eV without RPBE)", "signs": "agree"}, "desorption": {"about": "Whole, by detailed balance with an ideal gas, assuming that every collision sticks with no barrier, on 15 sites a nm². It may react sooner. The adsorbate's atoms vibrate harmonically on a rigid slab, with imaginary modes and those under 50 cm⁻¹ raised to that, which understates the entropy of what is loosely bound.", "°C": [200, 300, 400], "rev-vdW-DF2_zero_point_change_on_adsorbing_eV": 0.07, "free_energy_of_adsorption_at_10_Pa_eV": {"rev-vdW-DF2": [-0.12, 0.14, 0.4], "r²SCAN+rVV10": [-0.35, -0.08, 0.17], "optB88-vdW": [-0.12, 0.14, 0.4], "RPBE": [0.78, 1.04, 1.3]}, "log10_rate_constant_per_s": {"rev-vdW-DF2": [2.8, 5.3, 7.0], "r²SCAN+rVV10": [0.4, 3.3, 5.3], "optB88-vdW": [2.8, 5.3, 7.0], "RPBE": [12.4, 13.2, 13.7], "range": [12.0, 9.9, 8.4], "range_without_RPBE": [2.4, 2.0, 1.7]}}, "in_rev-vdW-DF2": {"bonded": "N to 1 Si", "bonds_to_the_slab_Å": {"N5–Si(s)": [2.0]}, "own_bonds_Å": {"C1–N5": 1.49, "N5–C7": 1.49}, "bader_charge_e": -0.05, "bader_charges_e": {"C1": 0.27, "N5": -1.18, "C7": 0.27}, "work_function_eV": {"clean": 5.01, "with_it": 3.97}, "largest_move_of_a_slab_atom_Å": 0.12, "wavenumbers_cm-1": "73 87 102 192 208 234 246 414 446 860 987 1015 1025 1086 1188 1227 1359 1379 1405 1414 1428 1434 1443 2931 2936 3009 3018 3020 3028 3167", "poses_and_their_eV_above_it_on_the_structures_mesh": [["N to 1 Si", 0.0], ["N to 1 Si", 0.06], ["N to 1 Ni", 0.42]], "structure_Å": "C1 0.00 0.00 2.70; H2 0.51 0.88 2.28; H3 0.33 -0.17 3.73; H4 -1.09 0.17 2.67; N5 0.31 -1.20 1.88; H6 1.33 -1.29 1.76; C7 -0.21 -2.42 2.55; H8 -1.30 -2.37 2.59; H9 0.21 -2.49 3.56; H10 0.08 -3.31 1.97; Si(s) -0.38 -1.03 0.01"}, "run_times": ["a search for a fragment's poses with the learned potential PET-MAD (90 atoms): 405 s on 16 vCPUs (AMD EPYC).", "relaxations with a learned potential, and not DFT (90 atoms): 19 s on one shared H100.", "rev-vdW-DF2 relaxation of a slab, 5 runs (80 to 90 atoms): 40 to 250 s each on 16 vCPUs (AMD EPYC, Intel Xeon).", "rev-vdW-DF2 single point on a slab, with a search for lower electronic states, 3 runs (80 to 90 atoms): 38 to 545 s each on 16 vCPUs (AMD EPYC, Intel Xeon).", "r²SCAN+rVV10 single point on a slab, with a search for lower electronic states, 2 runs (80 to 90 atoms): 371 to 477 s each on 16 vCPUs (Intel Xeon).", "optB88-vdW single point on a slab, with a search for lower electronic states, 2 runs (80 to 90 atoms): 35 to 58 s each on 16 vCPUs (AMD EPYC).", "RPBE single point on a slab, with a search for lower electronic states, 2 runs (80 to 90 atoms): 28 to 135 s each on 16 vCPUs (AMD EPYC, Intel Xeon).", "rev-vdW-DF2 force constants of an adsorbate by finite differences in the DFT code, 2 runs (90 atoms): 436 to 998 s each on 16 vCPUs (AMD EPYC)."]}